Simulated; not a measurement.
{"material": "amorphous Si₃N₄", "defect": "Yb in place of Si", "method": "These results are calculated by density functional theory, in the hybrid HSE06 unless a key names another functional. The film is modelled by 6 periodic cells, with no surface, which were chosen from 32 for a low energy, a wide gap and few dangling bonds. First learned NEP potentials quenched them from the melt at about 20 K/ps and a chosen density, with springs against gas molecules, and the learned PET-MAD-S 1.6 annealed those. r²SCAN then aged each by keeping whichever of over 100 local disturbances lowered it, and r²SCAN+rVV10 relaxed it to zero stress. Plain r²SCAN then relaxed its atoms once more. Each site is a random Si atom of a cell. The film only relaxes about the defect, and isn't melted or annealed with it, so an impurity that was there during growth may be bonded otherwise. Our plane-wave PAW DFT code relaxed each charge at fixed volume and spin, first in r²SCAN (500 eV) from distorted starts and from the neighbouring charges' structures, and then in HSE06 (450 eV) from the best of those, at Γ. Spin–orbit coupling and zero-point motion are left out. Charged cells have Kumagai and Oba's correction, and vertical levels that of Gake et al., both in our own code, with the film's dielectric constants from perturbation theory in r²SCAN, at Γ in one to three of its cells.", "known_error": "In our tests, mostly on vacancies, H and main-group guests in oxides and nitrides, a site's thermodynamic level in HSE06 moved by 0.05 eV in VASP at the same structures (root mean square), by 0.2 in a cell four times as large, and by 0.2 with 60% more starts, which moved a mean of six sites by 0.1. Most hardly moved, and a few by 1 eV or more. Those starts moved HSE06's vertical levels by 0.4 eV, and formation energies in both HSE06 and r²SCAN by 0.2, apart from two sites in Si₃N₄. Where we compared them, HSE06's gaps of such cells lay from about 1.5 eV under measured ones (SiO₂ and AlN) to about 1 over (Nb₂O₅), so whether a level near an edge is in a real film's gap isn't settled.", "check_against_measurements": "We found no measured level of an identified defect in an amorphous nitride. In HSE06, eleven vertical levels in amorphous oxides were 0.9 eV from measured absorption, photoemission and detrapping energies (root mean square), which misses our bar of 0.6, though an absorption also has the attraction that these leave out. The error in a change was 1.2 eV, against 2.1 for predicting none. HSE06's thermodynamic levels in two silicate glasses failed against redox potentials in melts: under 80% of pairs were in order, and changes were worse than predicting none. A melt compensates each charge and these cells don't, and the errors follow the defect's charge, by about 1 eV for each unit.", "warnings": ["Where a relaxed state has an unpaired hole on the film's anions, its spin was only tried parallel to the 4f shell's."], "definitions": "A level is the Fermi level at which two relaxed charges are equal in energy, whatever barrier lies between them. A vertical level keeps the atoms of its first charge, and has no attraction between electron and hole. Each method's edges are its own highest filled and lowest empty levels of the same cell with nothing added. They can be tail states, and they and the film's own traps can lie on the miscoordinated atoms that a fast quench leaves. U is the level at which a charge gains an electron less that at which it loses one. It is given only at sites where every carrier is on or beside the defect, and the spin on the Yb changes in both steps with no bond between anions made or broken, so its mean needn't be the difference of the mean levels. A carrier counts as spread if under about half of it lies in a sphere of 15 atoms' volume. So small a cell can't hold a shallow, hydrogen-like state. A state with no unpaired electron is spin-restricted. Each method has its own state of each charge, which is the lowest that it found, except that one with a spread carrier has to be 0.7 eV lower to count, and one with a carrier trapped elsewhere 0.5 eV. Charges that weren't tried can be lower, as the film itself can trap further carriers. A bond is any contact within 0.45 Å of the covalent radii's sum that no third atom bridges at over 80°. Formation energies have the Fermi level at the method's own valence edge, and exchange atoms with fcc Yb and Si. They leave out what the glass itself gained, where undoing the defect shows a gain. If the Yb held all the change, its formal valence would be the charge plus 4.", "charges_tried": ["0", "−1", "−2"], "sites": 6, "levels": [{"charges": "0/−1", "above_valence_edge_in_hse06_ev": {"mean": 0.8, "standard_deviation": 0.36, "sites": 6}, "below_conduction_edge_in_hse06_ev": {"mean": 3.41, "standard_deviation": 0.37, "sites": 6}, "above_valence_edge_by_site_in_hse06_ev": [0.62, 1.2, 0.4, 0.7, 1.29, 0.58], "above_valence_edge_where_all_carriers_are_on_or_beside_the_defect_in_hse06_ev": {"mean": 0.82, "standard_deviation": 0.4, "sites": 5}, "above_valence_edge_in_r2scan_ev": {"mean": 0.37, "standard_deviation": 0.29, "sites": 6}, "notes_on_hse06": ["At 5 of the 6 sites the spin changes on the atoms beside the Yb, and hardly on the Yb itself.", "At 1 of the 6 sites a carrier lies mainly on the film's atoms beyond the defect's first neighbours at charge 0, in a trap that the film has anyway or that the defect made."]}, {"charges": "−1/−2", "above_valence_edge_in_hse06_ev": {"mean": 3.82, "standard_deviation": 0.46, "sites": 6}, "below_conduction_edge_in_hse06_ev": {"mean": 0.39, "standard_deviation": 0.39, "sites": 6}, "above_valence_edge_by_site_in_hse06_ev": [4.34, 4.0, 4.11, 3.65, 3.02, 3.76], "above_valence_edge_in_r2scan_ev": {"mean": 2.61, "standard_deviation": 0.32, "sites": 6}}], "vertical_levels": [{"from_charge": "0", "to_charge": "−1", "above_valence_edge_in_hse06_ev": {"mean": 1.95, "standard_deviation": 0.72, "sites": 5}, "below_conduction_edge_in_hse06_ev": {"mean": 2.27, "standard_deviation": 0.68, "sites": 5}, "above_valence_edge_by_site_in_hse06_ev": [1.83, 2.52, 1.24, null, 2.86, 1.3], "notes_on_hse06": ["At 1 of the 6 sites there is no value, as a carrier lay away from the defect, the orbital nearest the gap wasn't the defect's, the changed state wasn't found on it, or a calculation failed. The mean leaves such sites out."]}, {"from_charge": "−1", "to_charge": "0", "above_valence_edge_in_hse06_ev": {"mean": 0.09, "standard_deviation": 0.15, "sites": 2}, "below_conduction_edge_in_hse06_ev": {"mean": 4.21, "standard_deviation": 0.11, "sites": 2}, "above_valence_edge_by_site_in_hse06_ev": [null, 0.19, null, null, -0.02, null], "notes_on_hse06": ["At 4 of the 6 sites there is no value, as a carrier lay away from the defect, the orbital nearest the gap wasn't the defect's, the changed state wasn't found on it, or a calculation failed. The mean leaves such sites out.", "At 1 of the 6 sites it lies within the valence band."]}, {"from_charge": "−1", "to_charge": "−2", "above_valence_edge_in_hse06_ev": {"mean": 4.53, "standard_deviation": 0.4, "sites": 6}, "below_conduction_edge_in_hse06_ev": {"mean": -0.32, "standard_deviation": 0.33, "sites": 6}, "above_valence_edge_by_site_in_hse06_ev": [4.92, 4.76, 4.7, 4.58, 3.77, 4.45], "notes_on_hse06": ["At 5 of the 6 sites it lies within the conduction band."]}, {"from_charge": "−2", "to_charge": "−1", "above_valence_edge_in_hse06_ev": {"mean": 3.04, "standard_deviation": 0.56, "sites": 6}, "below_conduction_edge_in_hse06_ev": {"mean": 1.17, "standard_deviation": 0.47, "sites": 6}, "above_valence_edge_by_site_in_hse06_ev": [3.7, 3.28, 3.46, 2.59, 2.22, 3.01]}], "states_in_hse06": [{"charge": "0", "sites_by_where_its_carriers_lie": {"on or beside the defect": 5, "some trapped elsewhere in the film": 1}, "sites_where_it_is_the_lowest_of_the_charges_tried_somewhere_in_the_gap": 6, "sites_by_unpaired_electrons": {"2": 6}, "sites_by_element_with_most_spin": {"Yb": 6}, "the_guests_spin_and_bonds_are_of": "the 5 of these sites with no carrier elsewhere", "spin_on_the_added_Yb_where_the_state_has_unpaired_electrons": {"mean": 0.98, "standard_deviation": 0.02, "sites": 5}, "bonds_of_the_added_Yb": {"N": {"mean_number": 6.0, "mean_length_angstrom": 2.37}}, "formation_energy_in_r2scan_ev": {"mean": 1.14, "standard_deviation": 0.9, "sites": 6}}, {"charge": "−1", "sites_by_where_its_carriers_lie": {"on or beside the defect": 6}, "sites_where_it_is_the_lowest_of_the_charges_tried_somewhere_in_the_gap": 6, "sites_by_unpaired_electrons": {"1": 6}, "sites_by_element_with_most_spin": {"Yb": 6}, "spin_on_the_added_Yb_where_the_state_has_unpaired_electrons": {"mean": 0.98, "standard_deviation": 0.01, "sites": 6}, "bonds_of_the_added_Yb": {"N": {"mean_number": 5.7, "mean_length_angstrom": 2.32}}, "formation_energy_in_r2scan_ev": {"mean": 1.51, "standard_deviation": 0.75, "sites": 6}}, {"charge": "−2", "sites_by_where_its_carriers_lie": {"on or beside the defect": 6}, "sites_where_it_is_the_lowest_of_the_charges_tried_somewhere_in_the_gap": 6, "sites_by_unpaired_electrons": {"0": 6}, "bonds_of_the_added_Yb": {"N": {"mean_number": 5.7, "mean_length_angstrom": 2.41}, "Si": {"mean_number": 0.3, "mean_length_angstrom": 3.16}}, "formation_energy_in_r2scan_ev": {"mean": 4.12, "standard_deviation": 1.0, "sites": 6}}], "film": {"cells": 6, "atoms_in_a_cell": {"N": 64, "Si": 48}, "atoms_of_all_its_cells_by_number_of_bonds_in_r2scan": {"N": {"2": 9, "3": 355, "4": 20}, "Si": {"4": 277, "5": 11}}, "density_in_r2scan_rvv10_g_per_cm3": 3.07, "static_dielectric_constant_in_r2scan": 8.51, "electronic_dielectric_constant_in_r2scan": 4.21, "gap_in_hse06_ev": 4.21, "gap_in_r2scan_ev": 3.29, "cells_found_to_trap_one_hole_stably_with_nothing_added_in_hse06": "6 of 6", "level_of_that_hole_above_valence_edge_in_hse06_ev": {"mean": 0.37, "standard_deviation": 0.08, "sites": 6}, "cells_found_to_trap_one_electron_stably_with_nothing_added_in_hse06": "6 of 6", "level_of_that_electron_above_valence_edge_in_hse06_ev": {"mean": 3.05, "standard_deviation": 0.23, "sites": 6}}, "run_times": ["a batch of r²SCAN relaxations in our DFT code, 73 runs (112 atoms): 10 to 6,069 s each on 16 vCPUs (AMD EPYC, Intel Xeon).", "a batch of HSE06 relaxations in our DFT code, 33 runs (112 atoms): 22 to 23,768 s each on 16 vCPUs (AMD EPYC, Intel Xeon).", "a batch of HSE06 single points in our DFT code, 6 runs (112 atoms): 2,020 to 3,821 s each on 16 vCPUs (AMD EPYC)."]}